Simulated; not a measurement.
{"formula": "RbPO3", "space_group": "P2_1/c", "property": "Seebeck coefficient against doping and temperature", "of": {"carriers": "holes"}, "method": {"name": "Boltzmann equation at a constant relaxation time, on HSE06's bands with spin–orbit coupling, as our own script fitted them to its levels and r²SCAN's", "program": "The DFT code and BoltzTraP2 26.3.1", "known_error": "In our only tests with gaps over 1 eV in r²SCAN, on three oxides and TiCoSb, whose gaps reach 2.2 eV, it fell short of all 14 measured coefficients, typically by a third. Our checks add no k-points between the lines that a note describes, so a value can occasionally be off by several times what they show, above all where many bands cross near an edge, as in a supercell."}, "notes": ["Each mass is that of one parabolic band with as many holes and the same conductivity or Seebeck coefficient.", "The values without an axis are for grains of all orientations side by side. In so low a symmetry the axes are the conductivity's principal ones, which are found anew at each doping and temperature.", "While one sign of carrier conducts, the coefficient depends on how the relaxation time changes with energy, and not on its length. The second set of values has scattering in proportion to the density of states, which in doped crystals missed measurements by more, nearly always falling short, and sometimes had the wrong sign.", "Doping only moves the Fermi level in the static crystal's bands, which is crude at 10²¹ per cm³. Phonon drag and polarons are left out, and whether the crystal can be so doped or so heated isn't calculated.", "The remaining notes are on the crystal's structure and ground state.", "The gap in r²SCAN is typically 20 to 30% too narrow, by our tests."], "caution": "Some of these results are doubtful; see the notes after them.", "values": {"net_doping_per_cm3": [1e+18, 1e+19, 1e+20, 1e+21], "seebeck_coefficient_microvolt_per_K": {"300 K": [757, 559, 360, 164], "600 K": [810, 612, 414, 214], "900 K": [843, 644, 446, 247]}, "seebeck_coefficient_with_scattering_by_density_of_states_microvolt_per_K": {"300 K": [730, 531, 333, 136], "600 K": [789, 591, 392, 193], "900 K": [830, 631, 433, 235]}, "seebeck_coefficient_by_axis_microvolt_per_K": {"best conducting": {"300 K": [761, 562, 364, 170], "600 K": [815, 617, 418, 219], "900 K": [839, 640, 442, 242]}, "second": {"300 K": [753, 554, 356, 156], "600 K": [800, 602, 404, 203], "900 K": [843, 644, 446, 248]}, "third": {"300 K": [757, 558, 361, 173], "600 K": [831, 632, 434, 238], "900 K": [868, 669, 471, 273]}}, "conductivity_over_relaxation_time_1e18_per_ohm_m_s": {"300 K": [0.0024, 0.024, 0.23, 2.1], "600 K": [0.0014, 0.014, 0.13, 1.2], "900 K": [0.0009, 0.009, 0.089, 0.84]}, "conductivity_over_relaxation_time_by_axis_1e18_per_ohm_m_s": {"best conducting": {"300 K": [0.0035, 0.035, 0.34, 3.1], "600 K": [0.0021, 0.021, 0.21, 1.9], "900 K": [0.0014, 0.014, 0.14, 1.3]}, "second": {"300 K": [0.0031, 0.031, 0.31, 2.8], "600 K": [0.0017, 0.017, 0.17, 1.5], "900 K": [0.0011, 0.011, 0.11, 0.99]}, "third": {"300 K": [0.00051, 0.0051, 0.05, 0.43], "600 K": [0.00032, 0.0032, 0.032, 0.3], "900 K": [0.00024, 0.0024, 0.024, 0.23]}}, "fermi_level_below_the_valence_band_top_eV": {"300 K": [-0.18, -0.12, -0.06, 0.01], "600 K": [-0.41, -0.29, -0.17, -0.05], "900 K": [-0.66, -0.48, -0.3, -0.12]}, "conductivity_mass_in_electron_masses": {"300 K": [12, 12, 12, 13], "600 K": [21, 21, 21, 23], "900 K": [31, 31, 32, 34]}, "seebeck_mass_in_electron_masses": {"300 K": [7.7, 7.7, 7.6, 7.0], "600 K": [5.8, 5.8, 5.8, 5.4], "900 K": [5.0, 5.0, 5.0, 4.8]}, "highest_power_factor_over_relaxation_time_1e10_W_per_m_K2_s": {"300 K": 5.7, "600 K": 5.7, "900 K": 5.1}, "doping_at_that_power_factor_per_cm3": {"300 K": 8e+20, "600 K": 1e+21, "900 K": 1e+21}, "seebeck_coefficient_at_that_power_factor_microvolt_per_K": {"300 K": 186, "600 K": 214, "900 K": 247}, "gap_of_these_bands_eV": 7.14}, "structure": {"cell": {"a": 6.49, "b": 4.234, "c": 13.142, "beta": 113.26}, "sites": [["Rb", "4e", 0.186, 0.1393, 0.4084], ["P", "4e", 0.3607, 0.507, 0.679], ["O", "4e", 0.1516, 0.1432, 0.1767], ["O", "4e", 0.3647, 0.6596, 0.5779], ["O", "4e", 0.4349, 0.7447, 0.2811]], "relaxed_in": "r²SCAN", "starting_structure": "a measured one from the Crystallography Open Database"}, "ground_state": {"method": "r²SCAN", "program": "dft", "energy_above_hull_meV_per_atom": 0, "magnetic_order": "none"}, "notes_on_the_results": {"notes": ["The holes are so heavy that they may hop rather than move in bands, which the calculation assumes.", "The bands are r²SCAN's, corrected by a fit to HSE06's own levels at 36 k-points. Near the edges the fit misses a point that is left out of it by about 1 meV, on average.", "The bands have a gap of 7.14 eV, against a gap of 6.06 eV in r²SCAN with spin–orbit coupling.", "The sums count the calculated bands' states within 1.2 eV of the band edges, with BoltzTraP2's limit on the Fermi function's argument (fd._FD_XMAX) set to 60. For the second set, our script finds the mean squared velocity at each energy in bins of 0.005 meV, on up to eight randomly shifted k-meshes.", "BoltzTraP2 interpolated the bands from 722 k-points that symmetry leaves distinct, and misses further points near the edges by about 1 meV. The crystal's lattice planes lie up to 12.1 Å apart, so each k-point near a band edge was put on a line of 16 across the zone, at right angles to those planes. As a check, the sums were repeated with lines of half as many, and with a Fourier series that is smoother from one line to the next, each time with other random shifts. That changes the given tables of Seebeck coefficients and conductivities by 4% or less, with a coefficient's size taken as at least 86 μV/K and at most 500.", "The highest power factor is sought among the dopings of 10¹⁷ to 10²¹ per cm³ that give the coefficient the carriers' own sign, and leave the Fermi level within 0.5 eV of the gap. At 600 and 900 K it is still rising at one of those limits."]}, "run_times": {"this_property": ["r²SCAN+SOC single point with band energies, 4 runs (20 atoms, 36 k-points): from 30 s (bands at 6 k-points) to 2.6 min (bands at 73 k-points) on 16 vCPUs (Intel Xeon), summing to 4.9 min.", "Gaussian-process model of a hybrid's correction to the bands, 3 runs: 2 s each on 4 vCPUs (AMD EPYC), summing to 6 s.", "HSE06+SOC single point with band energies, 2 runs (20 atoms, 12 k-points, light settings): 1.9 min (bands at 12 k-points) and 2.2 min (bands at 18 k-points) on 16 vCPUs (Intel Xeon).", "r²SCAN+SOC single point with band energies, 5 runs (20 atoms, 36 k-points, bands at 118 k-points): 46 s to 1.8 min each on 16 vCPUs (Intel Xeon), summing to 6.1 min.", "BoltzTraP2, band interpolation and Boltzmann transport, 3 runs (20 atoms, 14 bands): from 24 s (368 irreducible k-points) to 34 s (722 irreducible k-points) on 4 vCPUs (AMD EPYC), summing to 85 s.", "Together these used 4.2 vCPU-hours."]}}